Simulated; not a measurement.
{"material": "anatase TiO₂ with 2 In for Ti and 2 Sb for Ti in 8 formula units, in the lowest arrangement found, stress-free", "wanted": "its permittivity, soft modes and gap, as a capacitor's dielectric", "series": ["anatase TiO₂ with 2 M for Ti and 2 Sb for Ti in 8 formula units, in the lowest arrangement found, stress-free: M changes", "anatase TiO₂ with 2 In for Ti in 8 formula units, made neutral, in the lowest arrangement found, stress-free: what makes it neutral changes", "anatase TiO₂ with 2 In for Ti and 2 M for Ti in 8 formula units, in the lowest arrangement found, stress-free: M changes", "anatase TiO₂ with n times 1 In for Ti and 1 Sb for Ti, in the lowest arrangement found, stress-free: the share changes"], "method": "Plane-wave PAW DFT in VASP 6.6.1 (a patched build, r10), at 0 K and without spin, in a neutral periodic cell, Ti₄In₂Sb₂O₁₆. It has a cutoff of 600 eV, mostly the GW potentials, a correction for Pulay stress, and 8 k-points, moved a quarter of a step off Γ. The learned potential PET-MAD relaxed all 15 distinct arrangements of the added and missing atoms. It then searched for distortions from 241 shaken starts, and PBEsol relaxed its lowest 2 minima and went on from the lowest. The arrangements had two searches, of which the second and longer favoured symmetric ones, and replaced the first only if PBEsol put it 3 meV per formula unit lower. As the cell repeats, its added In and Sb atoms form endless rows of sites under 4 Å apart. Each functional relaxed the atoms and the lattice itself, and went on downhill wherever a vibration at Γ was unstable, alone or with a strain, whose stiffness was taken from the learned potential. So only distortions with this cell's period were tried. Force constants are by central differences: along all 69 directions in PBEsol, and along the soft and polar ones (13 in r²SCAN+rVV10 and 14 in the LDA) in the others, with PBEsol's between the rest. Optical permittivities and Born charges are by perturbation theory, which VASP doesn't have for meta-GGAs. So each permittivity that is labelled r²SCAN+rVV10 has that functional's structure and forces, but PBEsol's optical part and Born charges on that structure. For fields of 1 MV/cm, the atoms are relaxed at fixed strain under the field's forces on their zero-field Born charges, with the symmetry that the field leaves. Gaps are on a finer mesh through Γ. A hybrid's is for the r²SCAN+rVV10 structure, as PBEsol's gap there plus the hybrid's change from it on a coarse mesh. The dielectric-dependent hybrid is PBE0 with its share of exact exchange set to 1 over PBEsol's mean optical permittivity there.", "definitions": "Permittivities are relative and at fixed strain, for one domain with classical ions at 0 K, and have no part from moving walls, hopping defects or carriers. a, b and c are the conventional axes of the ideal anatase structure, as this cell deforms them. Where it shears them, values along a, b and c are along the three perpendicular directions that lie nearest to them. A mean is a third of the trace. A numerical range is for every force constant being 0.1 eV/Å² stiffer or softer, and a permittivity is given as over a value where a direction that carries a dipole is too flat to resolve. The permittivity between two fields is the change in electric displacement over the change in field, each applied to the relaxed cell. An axis's soft mode is the lowest transverse vibration that gives at least a tenth of the ions' permittivity along it, or else the one that gives most. Where several give about a tenth, a slight change in the forces can change which that is. A negative frequency is an imaginary one. A polar distortion is one that allows a polarisation which the ions on their ideal sites wouldn't, and may be only a dopant's off-centring. Shifts are from the nearest ideal sites, less the anions' mean shift. Their polarisation has no part from the electrons, and includes that of the atoms that move around a dopant or vacancy, which isn't ferroelectricity. Space groups hold within 0.012 Å, and coordinations are Hoppe's effective ones. A cell's framework is the bonds of the cations on Ti's sites, up to 1.3 times each one's mean length. The cell counts as its phase while it keeps most of the ideal framework's bonds, gains few others, and keeps roughly its shape, so it may be tilted, distorted, or rebuilt around a dopant.", "known_errors": ["Against measurements, where the first method is judged by marks that were set beforehand. In these checks alone, a cell with any polar distortion counts as having a 1/ε of 0, since none of the measured crystals is ferroelectric.", "1/ε of rutile, anatase, SnO₂ and GeO₂ at room temperature, in r²SCAN+rVV10, PBEsol and the LDA: 7 values are off by a mean 27%, 31% and 21%, or with signs −23%, −31% and −19% (mark 20%). That misses.", "1/ε of rutile, titanates and BaZrO₃ under 50 K, in r²SCAN+rVV10, PBEsol and the LDA: 6 values are off by a mean 32%, 49% and 31%, or with signs −27%, −49% and −2.7% (mark 20%). That misses.", "1/ε between undoped oxides or their axes, in r²SCAN+rVV10, PBEsol and the LDA: 20 changes are off by 23%, 24% and 26% of their mean size (mark 50%); the sign is right in 20, 20 and 20 of 20 (mark 80%). That passes. Scored again afterwards, with each polar cell's own permittivity: 20 changes are off by 24%, 26% and 26% of their mean size; the sign is right in 20, 19 and 20 of 20.", "1/ε with doping or alloying, in rutile, perovskites and MgO, where Al in rutile has only a sign, in r²SCAN+rVV10, PBEsol and the LDA: 7 changes are off by 132%, 122% and 136% of their mean size (mark 50%); the sign is right in 8, 5 and 7 of 10 (mark 80%). That misses. Scored again afterwards, with each polar cell's own permittivity: 7 changes are off by 62%, 72% and 63% of their mean size; the sign is right in 8, 6 and 7 of 10.", "SrTiO₃'s permittivity between ±1 MV/cm at room temperature, from a fit that is probably extrapolated, and which of two directions in rutile a field lowers more, in r²SCAN+rVV10, PBEsol and the LDA: 1 value is off by 39%, 54% and 17%, or with signs 39%, 54% and 17% (mark 30%); the sign is right in 1, 1 and 1 of 1 (mark 100%). That misses.", "Undoped oxides' soft modes at room temperature, in r²SCAN+rVV10, PBEsol and the LDA: 11 values are off by a mean 17%, 27% and 15%, or with signs −14%, −27% and −9% (mark 15%). That misses.", "Undoped oxides' lattice constants at room temperature, in r²SCAN+rVV10, PBEsol and the LDA: 12 values are off by a mean 0.2%, 0.3% and 1.2%, or with signs −0.2%, −0.3% and −1.2% (mark 0.5%). That passes.", "Undoped oxides' optical permittivity, which for the first method is PBEsol's on its structure, in r²SCAN+rVV10, PBEsol and the LDA: 7 values are off by a mean 15%, 16% and 15%, or with signs 15%, 16% and 15% (mark 10%). That misses.", "Undoped oxides' gaps, mostly optical ones, in HSE06, the dielectric-dependent hybrid, r²SCAN+rVV10, PBEsol and the LDA: 18 values are off by a mean 8%, 6%, 29%, 42% and 40%, or with signs −2.6%, 3.0%, −29%, −42% and −40% (mark 10%); 11 changes are off by 38%, 20%, 38%, 48% and 43% of their mean size (mark 50%); the sign is right in 10, 11, 10, 9 and 10 of 11 (mark 80%). That passes.", "A ferroelectric cell's permittivity is that of one frozen domain. So a dopant or strain that makes it more polar can lower it here, and yet raise it at room temperature, by bringing the Curie point nearer. No such permittivity has a check against measurements.", "A finer k-mesh moved a soft mode's force constant by up to 0.1 eV/Å² in rutile, anatase and SrTiO₃, which is about 3% of a permittivity of 100, and 30% of one of 1,000. Equivalent axes can differ by as much. Four cases were repeated whole on finer meshes, which moved their gaps by under 1%.", "In the first 63 repeats in Quantum ESPRESSO, with other potentials, PBEsol's 1/ε differed by a median 3%. Soft crystals differed more: KTaO₃'s permittivity was about 330 here and 2,500 there, and BaO's 109 and 75.", "A doped cell is one arrangement, and not an average over them. So the arrangement, and the cell's shape, can decide the sign of a change, and of a trend with the share.", "The learned potential slightly favours polar forms. Of the first 135 cells that were searched again from another seed, two ended lower, by 1 and 4 meV per formula unit. "], "static_permittivity_along_a_b_c": {"r²SCAN+rVV10": [20.2, 20.2, 17.3], "PBEsol": [21.6, 21.6, 17.6], "LDA": [19.5, 19.5, 16.3]}, "mean_static_permittivity": {"r²SCAN+rVV10": 19.3, "PBEsol": 20.3, "LDA": 18.4}, "optical_permittivity_along_a_b_c": {"PBEsol on the r²SCAN+rVV10 structure": [5.11, 5.11, 5.08], "PBEsol": [5.11, 5.11, 5.11], "LDA": [5.07, 5.07, 5.07]}, "along b (the most polarisable axis in PBEsol)": {"static_permittivity's_numerical_range": {"r²SCAN+rVV10": [20.0, 20.4], "PBEsol": [21.4, 21.9], "LDA": [19.3, 19.7]}, "permittivity_between_fields_of_±1_MV_per_cm": {"r²SCAN+rVV10": 20.2, "PBEsol": 21.6, "LDA": 19.5}, "polarisation_gained_in_each_field_uC_per_cm2": {"r²SCAN+rVV10": [1.7, 1.7], "PBEsol": [1.82, 1.82], "LDA": [1.64, 1.64]}, "energy_stored_in_each_field_J_per_cm3": {"r²SCAN+rVV10": [0.85, 0.85], "PBEsol": [0.91, 0.91], "LDA": [0.82, 0.82]}}, "soft_mode_along_a_b_c_per_cm": {"r²SCAN+rVV10": [234, 234, 334], "PBEsol": [228, 228, 323], "LDA": [240, 240, 285]}, "its_share_of_the_ions'_permittivity": {"r²SCAN+rVV10": [0.12, 0.12, 0.2], "PBEsol": [0.16, 0.16, 0.16], "LDA": [0.18, 0.18, 0.13]}, "the_cell's_lowest_and_highest_optical_vibration_per_cm": {"PBEsol": [52, 784]}, "gap_eV": {"r²SCAN+rVV10": 3.2, "PBEsol": 2.72, "LDA": 2.77, "HSE06": 4.48, "dielectric-dependent hybrid": 4.69}, "dielectric-dependent_hybrid's_share_of_exact_exchange": 0.196, "space_group": {"r²SCAN+rVV10": "P222_1", "PBEsol": "P222_1", "LDA": "P222_1"}, "a_b_c_A": {"r²SCAN+rVV10": [3.868, 3.868, 10.062], "PBEsol": [3.872, 3.872, 10.125], "LDA": [3.839, 3.839, 10.049]}, "angles_deg": {"r²SCAN+rVV10": [90.0, 90.0, 90.1], "PBEsol": [90.0, 90.0, 90.1], "LDA": [90.0, 90.0, 90.1]}, "volume_per_formula_unit_A3": {"r²SCAN+rVV10": 37.63, "PBEsol": 37.95, "LDA": 37.02}, "mean_polar_shift_of_Ti_along_a_b_c_A": {"r²SCAN+rVV10": [0.0, 0.0, 0.0], "PBEsol": [0.0, 0.0, 0.0], "LDA": [0.0, 0.0, 0.0]}, "what_explains_them_in_r²SCAN+rVV10": {"by_element": {"In": {"mean_bond_A": 2.129, "shortest_bond_A": 2.101, "coordination": 6.0, "largest_shift_A": 0.03, "mean_PBEsol_born_charge_along_a_b_c_e": [3.78, 3.78, 3.56]}, "Ti": {"mean_bond_A": 1.951, "shortest_bond_A": 1.872, "coordination": 5.8, "largest_shift_A": 0.05, "mean_PBEsol_born_charge_along_a_b_c_e": [5.33, 5.33, 5.22]}, "Sb": {"mean_bond_A": 1.983, "shortest_bond_A": 1.978, "coordination": 6.0, "largest_shift_A": 0.01, "mean_PBEsol_born_charge_along_a_b_c_e": [5.83, 5.83, 4.84]}, "O": {"largest_shift_A": 0.18, "mean_PBEsol_born_charge_along_a_b_c_e": [-2.53, -2.53, -2.36]}}, "framework's_bonds": {"ideal": 48, "lost": 0, "new": 0}, "valence_edge": {"over_the_mean_potential_at_the_oxygen_cores_eV": 122.34, "elements'_shares": {"O": 0.98}}, "conduction_edge": {"over_the_mean_potential_at_the_oxygen_cores_eV": 125.53, "elements'_shares": {"Ti": 0.77, "O": 0.1, "Sb": 0.07, "In": 0.06}}}, "changes": {"from": "anatase TiO₂, stress-free", "1000 over the mean static permittivity": {"r²SCAN+rVV10": 30.9, "PBEsol": 30.0, "LDA": 31.9, "methods_agree_on_the_sign": "yes"}, "the permittivity between fields of ±1 MV/cm along the most polarisable axis": {"r²SCAN+rVV10": -37.1, "PBEsol": -41.0, "LDA": -33.6, "methods_agree_on_the_sign": "yes"}, "the gap, in eV": {"r²SCAN+rVV10": 0.65, "PBEsol": 0.58, "LDA": 0.66, "HSE06": 0.79, "dielectric-dependent hybrid": 1.19, "methods_agree_on_the_sign": "yes"}}, "r²SCAN+rVV10_structure": {"cell_A": [[3.864, 3.864, 0.0], [3.872, -3.872, 0.0], [0.0, 0.0, -10.062]], "fractional_positions": {"In": "0.0058 0.5000 0.5000; 0.4942 0.5000 0.0000", "Ti": "0.4910 0.0000 0.5000; 0.2500 0.2428 0.2500; 0.0090 0.0000 0.0000; 0.2500 0.7572 0.7500", "Sb": "0.7500 0.2518 0.7500; 0.7500 0.7482 0.2500", "O": "0.0019 0.4963 0.2841; 0.0019 0.5037 0.7159; 0.0027 0.0008 0.7909; 0.4973 0.9992 0.2909; 0.2374 0.2333 0.0556; 0.2626 0.2333 0.4444; 0.4973 0.0008 0.7091; 0.0027 0.9992 0.2091; 0.2626 0.7667 0.5556; 0.2374 0.7667 0.9444; 0.4981 0.5037 0.7841; 0.7388 0.2365 0.5534; 0.7612 0.7635 0.0534; 0.7388 0.7635 0.4466; 0.7612 0.2365 0.9466; 0.4981 0.4963 0.2159"}}, "run_times": ["a search with the learned potential PET-MAD (24 atoms): 89 s on 16 vCPUs (Intel Xeon).", "a search with the learned potential PET-MAD (24 atoms): 107 s on 32 vCPUs (Intel Xeon).", "PBEsol relaxation in VASP, 3 runs (24 atoms): 130 to 218 s each on 16 vCPUs (AMD EPYC).", "PBEsol forces on displaced atoms in VASP, 2 runs (24 atoms): 783 to 1,393 s each on 16 vCPUs (AMD EPYC, Intel Xeon).", "r²SCAN+rVV10 relaxation in VASP (24 atoms): 1,078 s on 16 vCPUs (AMD EPYC).", "PBEsol permittivity and Born charges by perturbation theory in VASP, 2 runs (24 atoms): 1,165 to 1,411 s each on 16 vCPUs (AMD EPYC).", "r²SCAN+rVV10 forces on displaced atoms in VASP, 2 runs (24 atoms): 1,192 to 1,377 s each on 16 vCPUs (AMD EPYC).", "r²SCAN+rVV10 relaxation under constant forces in VASP (24 atoms): 902 s on 16 vCPUs (AMD EPYC).", "r²SCAN+rVV10 levels on a fine mesh in VASP (24 atoms): 745 s on 16 vCPUs (AMD EPYC).", "PBEsol relaxation under constant forces in VASP (24 atoms): 183 s on 16 vCPUs (AMD EPYC).", "PBEsol levels on a fine mesh in VASP, 2 runs (24 atoms): 216 to 361 s each on 16 vCPUs (AMD EPYC, Intel Xeon).", "LDA relaxation in VASP (24 atoms): 239 s on 16 vCPUs (AMD EPYC).", "LDA forces on displaced atoms in VASP, 2 runs (24 atoms): 188 to 910 s each on 16 vCPUs (AMD EPYC).", "LDA permittivity and Born charges by perturbation theory in VASP (24 atoms): 1,606 s on 16 vCPUs (Intel Xeon).", "LDA relaxation under constant forces in VASP (24 atoms): 140 s on 16 vCPUs (AMD EPYC).", "LDA levels on a fine mesh in VASP (24 atoms): 340 s on 16 vCPUs (AMD EPYC).", "HSE06 single point in VASP (24 atoms): 737 s on 32 vCPUs (Intel Xeon).", "dielectric-dependent hybrid single point in VASP (24 atoms): 902 s on 32 vCPUs (AMD EPYC)."]}